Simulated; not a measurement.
{"material": "amorphous Fe₆₂Co₂₈Zr₁₀", "nominal_atomic_percent": {"Co": 28.0, "Fe": 62.0, "Zr": 10.0}, "how_its_cells_were_made": "The learned potential PET-OMat-S 1.0 cooled 4 melts of about 100 atoms (starting temperature 1700 to 1800 K) at 14 to 40 K/ps, with its pressure corrected to DFT's, to 45% of their starting temperature, and then to 300 K in a few ps. VASP, in r²SCAN at one k-point, with collinear spin from a ferromagnetic start, then relaxed each glass's atoms and volume at 0 K. So fast a quench leaves more disorder than a real glass has, and the composition may really crystallise or unmix.", "cell": "Number 2 of 4. One cell's values scatter about the glass's.", "atoms_in_the_cell": {"Co": 28, "Fe": 62, "Zr": 10}, "structure": {"method": "A learned potential's quench, relaxed in r²SCAN by VASP.", "cubic_cell_side_angstrom": 10.84, "positions_angstrom": {"Co": [[1.63, 2.6, 8.37], [3.88, 0.53, 2.38], [0.39, 3.32, 4.17], [1.69, 9.82, 7.28], [8.96, 9.05, 10.66], [0.62, 5.59, 5.05], [4.88, 8.31, 5.32], [0.56, 6.12, 1.23], [5.31, 8.28, 8.0], [6.91, 8.48, 1.52], [8.91, 8.97, 6.13], [6.6, 9.98, 6.0], [7.15, 1.59, 8.81], [7.7, 2.8, 6.3], [2.1, 5.98, 6.9], [8.81, 2.63, 3.9], [4.39, 2.07, 8.53], [5.32, 10.74, 9.19], [8.16, 7.7, 8.61], [4.71, 8.73, 2.94], [8.81, 5.54, 9.25], [2.62, 7.24, 2.27], [5.74, 4.72, 0.95], [6.68, 1.52, 4.61], [8.62, 2.21, 10.78], [10.07, 9.24, 8.09], [4.28, 2.16, 4.21], [7.44, 9.95, 8.27]], "Fe": [[10.33, 7.21, 10.18], [6.23, 10.8, 2.65], [8.59, 0.61, 6.96], [4.78, 10.71, 4.64], [6.51, 8.65, 9.99], [9.8, 4.46, 0.24], [3.37, 4.06, 7.6], [0.23, 0.89, 7.84], [2.13, 2.22, 3.33], [4.21, 10.24, 7.0], [0.38, 9.03, 1.72], [7.48, 5.24, 6.77], [3.15, 8.08, 6.84], [0.57, 7.18, 3.4], [6.1, 3.68, 8.03], [7.03, 7.61, 6.56], [10.19, 2.53, 1.9], [10.75, 10.44, 5.81], [7.35, 4.38, 4.26], [3.53, 6.56, 8.88], [9.27, 0.37, 9.36], [2.86, 9.37, 1.28], [7.0, 8.69, 3.94], [10.18, 1.92, 5.73], [7.69, 6.57, 0.14], [2.81, 4.22, 5.19], [10.64, 0.61, 3.4], [2.84, 2.84, 10.28], [9.96, 4.91, 2.85], [8.62, 9.8, 2.27], [3.68, 2.96, 1.72], [6.23, 6.16, 8.94], [2.99, 5.2, 0.77], [0.32, 2.05, 10.33], [7.29, 4.07, 10.08], [5.11, 9.94, 0.7], [3.51, 9.1, 9.43], [5.34, 3.69, 5.68], [10.1, 9.08, 3.95], [4.79, 5.96, 6.74], [7.04, 6.22, 2.5], [0.69, 8.0, 5.84], [1.81, 5.02, 3.05], [7.89, 3.91, 1.71], [8.46, 0.03, 4.53], [6.11, 6.38, 4.78], [1.48, 0.76, 1.55], [8.06, 1.37, 2.15], [5.85, 1.22, 6.83], [6.05, 2.84, 2.83], [3.38, 0.61, 0.02], [7.41, 10.77, 0.17], [2.69, 0.55, 8.63], [9.33, 7.36, 1.82], [1.33, 7.75, 8.45], [2.87, 6.85, 4.69], [0.84, 3.89, 6.67], [9.94, 0.32, 0.87], [9.48, 4.27, 5.59], [1.27, 3.6, 1.2], [4.55, 4.51, 9.77], [2.02, 7.47, 10.76]], "Zr": [[0.89, 9.99, 10.08], [10.09, 6.4, 7.33], [1.22, 5.0, 9.46], [9.41, 3.17, 8.28], [4.51, 5.14, 3.26], [8.88, 6.75, 4.56], [4.77, 7.17, 0.49], [5.75, 2.03, 0.21], [2.18, 9.59, 4.11], [2.41, 1.49, 6.02]]}}, "density": {"method": "The volume that VASP's r²SCAN gave after the learned potential's quench.", "known_error": "Against 31 measured amorphous metals it was 3% high on average, and its root-mean-square error in a change was 9%.", "g_per_cm3": 7.85}}